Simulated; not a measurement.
{"formula": "AcPa2NpO8", "space_group": "I-4m2", "property": "effective masses", "method": {"name": "r²SCAN without spin–orbit coupling or phonons, as the bare bands' conductivity masses, averaged over each edge's carriers at 300 K", "program": "The DFT code and BoltzTraP2 26.3.1"}, "notes": ["A carrier's mass is the harmonic mean over directions.", "The distance to the next band is the least at one k-point, among the states within 0.1 eV of the edge.", "The masses are averaged over magnetic domains.", "The moments are held in their order, which a real crystal may have lost at 300 K. Another order, even of nearly the same energy, can halve or double a heavy mass.", "In reality an actinide's 5f bands are much changed by spin–orbit coupling and by correlation, which are left out, so the figures for any edge that is made of them are only a rough guide.", "The remaining notes are on the crystal's structure and ground state.", "Few compounds of Pa have been made, so a missing competing phase is likelier than usual.", "A partly filled 5f shell has several states in r²SCAN, and a calculation can end in one that is up to 0.1 eV per atom above the lowest, with another gap and another ranking of the magnetic orders.", "The ground state's moments on neptunium are the spins alone, without the orbital moments that spin–orbit coupling brings. The real moments on neptunium, and their order, may be quite different, or they may vanish.", "r²SCAN puts the filled 5f levels of neptunium too high and the empty ones too low, so the real gap may be much wider than r²SCAN's, as it was by 1.5 to 2 eV in our tests of three dioxides.", "The ground state's two gaps alone don't show whether spin–orbit coupling has inverted the bands.", "r²SCAN can choose the wrong magnetic order, or give one to a crystal that really has none."], "caution": "Some of these results are doubtful; see the notes after them.", "values": {"electron_mass_mₑ": 2.8, "electron_masses_by_direction_mₑ": {"in the ab plane": 2.4, "along c": 4.0}, "electron_density_of_states_mass_mₑ": 3.3, "effective_density_of_conduction_states_at_300_K_per_cm3": 1.5e+20, "distance_to_the_next_conduction_band_of_its_spin_eV": 0.05, "hole_mass_mₑ": 6.3, "hole_masses_by_direction_mₑ": {"in the ab plane": 4.5, "along c": 37}, "hole_density_of_states_mass_mₑ": 8.4, "effective_density_of_valence_states_at_300_K_per_cm3": 6.1e+20, "distance_to_the_next_valence_band_of_its_spin_eV": 0.06}, "structure": {"cell": {"a": 5.579, "c": 10.938}, "sites": [["Ac", "2a", 0, 0, 0], ["Pa", "2b", 0, 0, 0.5], ["Pa", "2c", 0, 0.5, 0.25], ["Np", "2d", 0, 0.5, 0.75], ["O", "16j", 0.2265, 0.2436, 0.3722]], "relaxed_in": "r²SCAN", "starting_structure": "a calculated one from the Alexandria database"}, "ground_state": {"method": "r²SCAN", "program": "dft", "energy_above_hull_meV_per_atom": 38, "magnetic_order": "antiferromagnetic"}, "notes_on_the_results": {"notes": ["The gap of these bands, 0.21 eV, is well under HSE06's, 1.11, so their edges may be other states than the real ones, or have other shapes.", "The magnetic cell is twice as large as the crystal's primitive cell. That folds the bands, so the next band can be the same one, brought from another wavevector."], "on_the_method": {"known_error": "We have no test on magnets or on bands as narrow as its holes', whose masses depend strongly on the functional, and whose real carriers often hop as small polarons."}}, "run_times": {"this_property": ["r²SCAN single point with band energies, 5 runs (24 atoms, 120 k-points, spin-polarised): from 3.2 min (bands at 5 k-points) to 11 min (bands at 292 k-points) on 16 vCPUs (Intel Xeon), summing to 32 min.", "BoltzTraP2, band interpolation and Boltzmann transport (24 atoms, 24 bands, 322 irreducible k-points): 10 s on 4 vCPUs (AMD EPYC).", "Together these used 8.4 vCPU-hours."]}}